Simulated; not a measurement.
{"material": "amorphous In₅₁Ga₃₂Al₁₇ oxide", "nominal_atomic_percent": {"Al": 6.8, "Ga": 12.8, "In": 20.4, "O": 60.0}, "how_its_cells_were_made": "The learned potential PET-MAD-S 1.6 cooled 6 melts of about 100 atoms (starting temperature 3200 to 3600 K) at 71 to 79 K/ps, with its pressure corrected to DFT's, to 45% of their starting temperature, and then to 300 K in a few ps. VASP, in r²SCAN+rVV10 without spin, then relaxed each glass's atoms and volume at 0 K. Springs kept the hot anions from pairing. So fast a quench leaves more disorder than a real glass has, and the composition may really crystallise or unmix.", "cell": "Number 4 of 5. One cell's values scatter about the glass's.", "atoms_in_the_cell": {"Al": 7, "Ga": 13, "In": 20, "O": 60}, "structure": {"method": "A learned potential's quench, last relaxed in r²SCAN+rVV10 by our DFT code.", "cubic_cell_side_angstrom": 10.81, "positions_angstrom": {"Al": [[5.82, 1.79, 8.43], [0.57, 8.68, 1.59], [9.64, 0.48, 2.99], [2.74, 8.39, 10.24], [0.63, 3.79, 9.4], [6.77, 1.07, 2.42], [3.74, 4.94, 1.84]], "Ga": [[7.8, 5.64, 4.45], [0.91, 9.52, 4.61], [9.69, 3.69, 3.74], [9.45, 0.43, 8.14], [3.09, 2.99, 7.42], [9.7, 1.75, 0.32], [6.5, 9.76, 7.96], [7.29, 6.97, 9.03], [10.48, 4.41, 6.52], [0.59, 8.66, 7.51], [3.03, 7.48, 3.22], [8.58, 8.63, 2.96], [0.76, 5.49, 1.58]], "In": [[7.23, 4.51, 1.16], [7.83, 1.65, 5.7], [4.52, 5.44, 9.59], [8.11, 9.73, 0.1], [4.84, 10.16, 3.8], [3.46, 10.16, 7.14], [4.67, 2.67, 0.41], [10.03, 6.73, 10.14], [4.68, 10.42, 0.03], [5.59, 7.59, 1.29], [8.43, 8.79, 5.87], [1.95, 1.47, 2.4], [4.82, 2.61, 4.11], [0.85, 1.24, 6.0], [1.63, 0.45, 9.7], [5.82, 4.5, 6.73], [4.82, 7.27, 5.79], [8.08, 3.93, 9.11], [2.07, 4.6, 4.62], [2.14, 6.25, 7.72]], "O": [[3.26, 3.65, 2.96], [0.37, 0.36, 3.97], [8.97, 2.0, 3.86], [2.04, 4.14, 8.39], [6.33, 0.85, 4.17], [3.42, 4.27, 0.25], [3.85, 8.62, 0.77], [7.53, 8.28, 1.54], [9.76, 1.56, 6.74], [6.06, 4.06, 10.26], [4.76, 3.18, 8.14], [1.27, 9.2, 0.08], [5.33, 0.34, 7.53], [0.24, 7.12, 8.4], [0.42, 2.13, 9.94], [10.55, 8.79, 5.86], [2.82, 6.76, 9.68], [2.37, 8.3, 7.17], [8.67, 8.23, 9.47], [5.59, 1.31, 10.08], [0.45, 4.42, 3.03], [2.49, 6.18, 1.99], [2.99, 1.13, 0.55], [8.32, 4.78, 2.89], [10.68, 7.09, 1.35], [5.69, 10.59, 1.85], [2.36, 1.32, 7.7], [7.27, 5.44, 7.9], [3.52, 3.44, 5.69], [4.31, 5.91, 7.42], [0.59, 3.17, 5.35], [4.74, 8.13, 3.25], [8.55, 10.07, 4.13], [10.79, 1.44, 1.78], [1.58, 8.65, 3.1], [9.11, 0.45, 9.92], [8.05, 10.46, 7.12], [0.42, 4.95, 10.69], [8.44, 7.38, 4.31], [0.95, 5.65, 6.11], [6.42, 3.15, 5.33], [8.63, 3.18, 0.19], [7.39, 2.31, 7.89], [3.16, 6.45, 4.71], [8.3, 0.64, 1.65], [6.14, 5.85, 5.1], [3.23, 9.87, 9.28], [8.22, 5.76, 10.38], [6.83, 8.07, 7.23], [6.37, 9.65, 9.78], [10.09, 4.14, 8.28], [4.8, 9.3, 5.72], [5.74, 7.05, 10.03], [3.52, 0.98, 3.61], [9.06, 4.55, 5.34], [9.96, 9.56, 2.06], [5.37, 5.59, 1.87], [0.3, 10.35, 8.22], [2.11, 10.45, 5.62], [5.98, 2.66, 2.11]]}}, "density": {"method": "The volume that VASP's r²SCAN+rVV10 gave after the learned potential's quench.", "known_error": "It was 4% from the measured density (root mean square) in 45 oxide glasses and dense films.", "g_per_cm3": 5.72}, "thermal_conductivity": {"method": "Calculated by the harmonic theory of Allen and Feldman, in r²SCAN+rVV10 without spin, by our plane-wave PAW DFT code. That relaxed the cell's atoms again at its volume, to 0.003 eV/Å, and found its force constants by perturbation theory, at 500 eV and Γ. They were interpolated to 4×4×4 wavevectors, with the long-ranged forces of the Born charges. A mode's diffusivity sums its couplings to the others by the heat flux, and we gave that sum's delta function a Gaussian's standard deviation of 1.1 meV, which is four spacings of the lower half of the modes. The modes have Bose–Einstein statistics, and the structure is frozen at every temperature. Anharmonicity, the long free paths of sound waves, any electrons' heat and a film's interfaces are left out.", "known_error": "It usually reads low, and it failed its check on films. For about 55 bulk oxide glasses at room temperature, it gave a median 0.8 of the measured value, and 0.65 to 1.1 for eight in ten. About a quarter of those were measured as diffusivities, which we multiplied by our own heat capacities. For 19 oxide and nitride films the median was 0.8 too, but that range was 0.5 to 1.6, and it predicted the changes between one laboratory's films no better than assuming none. In–Zn and In–Ga–Zn oxides read 0.45 to 0.75, and no oxide of Hf or Zr could be checked. Other temperatures are nearly unchecked, and the cold values can be much lower still, as Si₃N₄'s was at 100 K.", "at_300_k_w_per_m_k": 0.753, "along_x_y_and_z_at_300_k_w_per_m_k": [0.763, 0.785, 0.711], "by_temperature_w_per_m_k": {"100 K": 0.423, "150 K": 0.555, "200 K": 0.645, "250 K": 0.708, "300 K": 0.753, "400 K": 0.808, "500 K": 0.838, "600 K": 0.857}}, "dielectric_response": {"method": "Perturbation theory in r²SCAN+rVV10 by our DFT code, on a shifted 2×2×2 mesh, with the ions' part from the harmonic modes at Γ. One soft mode can dominate that part in a cell.", "known_error": "These weren't themselves checked against measurements. In 356 oxide cells both constants were a median 2% above those of a method in VASP, whose static constant erred by about 25% against measured oxides. That one was 1.6 to 1.8 times too high for five of nine films with much La or Zr, and only 0.4 to 0.6 of the four highest measured constants, those of Nb₂O₅, SrTa₂O₆, LaLuO₃ and a bismuth borate.", "electronic_dielectric_constant": 3.86, "static_dielectric_constant": 18.4, "mean_born_charges_e": {"Al": 2.75, "Ga": 2.88, "In": 3.23, "O": -2.02}}, "notes_on_the_results": {"remarks": ["One melt gave no relaxation. The relaxation stalled."]}, "run_times": ["r²SCAN+rVV10 relaxation, perturbation theory with a field and Allen–Feldman sums in our DFT code (100 atoms): 595 s on 16 vCPUs (AMD EPYC)."]}